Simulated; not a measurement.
{"formula": "Ag5Se", "space_group": "Cmmm", "property": "plasma frequency and Fermi velocity", "method": {"name": "r²SCAN", "program": "The DFT code and BoltzTraP2 26.3.1", "known_error": "In our tests on 28 metals, its plasma frequencies missed the measured ones by 13% in the median and were mostly too high, most of all in the magnets Fe and FeSn, at 1.7 and 2.6 times the measured."}, "notes": ["BoltzTraP2 interpolated the bands from 318 irreducible k-points. The sums over the Fermi surface are at 300 K, without spin–orbit coupling. The plasma frequency is Drude's, unscreened. All electrons are taken to have one mean free path λ, which isn't calculated. Correlations that make electrons heavier are left out."], "values": {"plasma_frequency_eV": 4.85, "rms_fermi_velocity_1e5_m_per_s": 9.09, "resistivity_times_mean_free_path_1e-16_ohm_m2": 20.3, "lowest_plasma_frequency_eV": 4.27, "highest_plasma_frequency_eV": 5.36, "resistivity_times_mean_free_path_along_best_axis_1e-16_ohm_m2": 17.2, "resistivity_times_mean_free_path_along_worst_axis_1e-16_ohm_m2": 27.2}, "structure": {"cell": {"a": 4.136, "b": 12.846, "c": 4.085}, "sites": [["Ag", "2a", 0, 0, 0], ["Ag", "4i", 0, 0.3279, 0], ["Ag", "4j", 0, 0.1699, 0.5], ["Se", "2c", 0.5, 0, 0.5]], "relaxed_in": "r²SCAN", "starting_structure": "a calculated one from the Alexandria database"}, "ground_state": {"method": "r²SCAN", "program": "dft", "energy_above_hull_meV_per_atom": 46, "magnetic_order": "none"}, "notes_on_the_results": {"notes": ["The plasma frequency is 5.36 eV along a, 4.88 along b and 4.27 along c, with a root mean square of 4.85. On their own k-mesh, these sums have 0.20 states per eV and atom at the Fermi level.", "The resistivity times λ is 17.2 × 10⁻¹⁶ Ω m² along a, 19.0 along b and 27.2 along c, with a harmonic mean of 20.3."]}, "run_times": {"this_property": ["r²SCAN single point with band energies (6 atoms, 400 k-points, bands at 132 k-points): 15 s on 4 vCPUs (AMD EPYC).", "r²SCAN single point with band energies, 2 runs (6 atoms, 400 k-points): 8 s (bands at 318 k-points) and 10 s (bands at 320 k-points) on 16 vCPUs (AMD EPYC).", "BoltzTraP2, band interpolation and Boltzmann transport, 2 runs (6 atoms, 3 bands): 8 s (132 irreducible k-points) and 8 s (318 irreducible k-points) on 4 vCPUs (Intel Xeon).", "Together these used 6.9 vCPU-minutes."]}}